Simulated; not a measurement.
{"series": "Loss of Cl from ZrClₙ as a radical, in the gas", "what_changes": "the number of ligands, n", "about": "These values are gathered from the members' own records, and the series may have further members that aren't given here. A pair of members is compared in the methods that have both. The methods disagree on it if two put it in opposite orders, each by more than any stated margin, and it's otherwise too close to tell if one is within that margin. Signs are counted likewise. A percentage is null where the mean size is within the margin. Agreement between methods doesn't show that they're right.", "quantities": [{"quantity": "the reaction's enthalpy at 298 K, in kJ/mol", "methods_and_checks": ["Single points, in Gaussian bases, on PBE0-D3(BJ) structures, with shared vibrational and spin–orbit terms. CCSD(T) is in a triple-zeta basis, with MP2's correction to quadruple zeta. A member may never have been made. The check that follows covers only the members that are marked as within it. On 30 measured transition metals' bond enthalpies (nearly all to F, Cl or methyl, and none of them to Zr or Hf), ωB97M-V is off by a mean of 18 kJ/mol (4.8%), and passes the marks that were set beforehand."], "members": [{"member": "ZrCl4", "ωB97M-V": 473.1, "PBE0-D3(BJ)": 473.3, "r²SCAN-D4": 481.3, "ωB97M(2)": 473.0, "CCSD(T)": 469.7}, {"member": "ZrCl3", "note": "In ωB97M-V the broken-symmetry singlet (a mixture of spins, with ⟨S²⟩ = 0.86 in ωB97M-V) of ZrCl2 is only 9 kJ/mol higher, which is too little to be sure of its spin.", "ωB97M-V": 513.1, "PBE0-D3(BJ)": 507.2, "r²SCAN-D4": 513.8, "ωB97M(2)": 511.5, "CCSD(T)": 510.2}, {"member": "ZrCl2", "note": "In ωB97M-V the broken-symmetry singlet (a mixture of spins, with ⟨S²⟩ = 0.86 in ωB97M-V) of ZrCl2 is only 9 kJ/mol higher, which is too little to be sure of its spin. ZrCl has a degenerate ground state, whose spin–orbit lowering (about 7 kJ/mol to first order) is treated only roughly, and may be missed in part or wholly. Every method shares that error. In ωB97M-V the broken-symmetry doublet (a mixture of spins, with ⟨S²⟩ = 0.90 in ωB97M-V) of ZrCl is only 1 kJ/mol higher, which is too little to be sure of its spin.", "ωB97M-V": 521.1, "PBE0-D3(BJ)": 511.7, "r²SCAN-D4": 513.6, "ωB97M(2)": 526.7, "CCSD(T)": 526.1}, {"member": "ZrCl", "note": "ZrCl has a degenerate ground state, whose spin–orbit lowering (about 7 kJ/mol to first order) is treated only roughly, and may be missed in part or wholly. Every method shares that error. In ωB97M-V the broken-symmetry doublet (a mixture of spins, with ⟨S²⟩ = 0.90 in ωB97M-V) of ZrCl is only 1 kJ/mol higher, which is too little to be sure of its spin. Zr has a degenerate ground state, whose spin–orbit lowering (about 9 kJ/mol to first order) is treated only roughly, and may be missed in part or wholly. Every method shares that error. The methods disagree on the spin of Zr: the quintet is lower in PBE0-D3(BJ) and r²SCAN-D4. Every value is for the triplet.", "ωB97M-V": 454.7, "PBE0-D3(BJ)": 487.9, "r²SCAN-D4": 496.4, "ωB97M(2)": 452.6, "CCSD(T)": 433.9}], "agreement": {"margin": 4.0, "all methods": {"on_each_member's_sign": {"agree": 4, "disagree": 0}, "on_each_pair's_order": {"agree": 4, "disagree": 1, "too_close_to_tell": 1}}, "PBE0-D3(BJ) against ωB97M-V": {"on_each_member's_sign": {"agree": 4, "disagree": 0}, "on_each_pair's_order": {"agree": 5, "disagree": 1}, "mean_difference": 4.52, "mean_absolute_difference_as_percent_of_the_mean_size": 2.5, "mean_absolute_difference_in_changes_between_members_as_percent_of_their_mean_size": 56.0}, "r²SCAN-D4 against ωB97M-V": {"on_each_member's_sign": {"agree": 4, "disagree": 0}, "on_each_pair's_order": {"agree": 4, "disagree": 1, "too_close_to_tell": 1}, "mean_difference": 10.8, "mean_absolute_difference_as_percent_of_the_mean_size": 3.0, "mean_absolute_difference_in_changes_between_members_as_percent_of_their_mean_size": 64.8}, "ωB97M(2) against ωB97M-V": {"on_each_member's_sign": {"agree": 4, "disagree": 0}, "on_each_pair's_order": {"agree": 6, "disagree": 0}, "mean_difference": 0.45, "mean_absolute_difference_as_percent_of_the_mean_size": 0.5, "mean_absolute_difference_in_changes_between_members_as_percent_of_their_mean_size": 10.3}, "CCSD(T) against ωB97M-V": {"on_each_member's_sign": {"agree": 4, "disagree": 0}, "on_each_pair's_order": {"agree": 6, "disagree": 0}, "mean_difference": -5.53, "mean_absolute_difference_as_percent_of_the_mean_size": 1.6, "mean_absolute_difference_in_changes_between_members_as_percent_of_their_mean_size": 32.6}}}, {"quantity": "the length of the bond that breaks, in Å", "methods_and_checks": ["Relaxed in PBE0-D3(BJ), in the DFT code. On 33 measured gas-phase bond lengths, PBE0-D3(BJ) is off by a mean of 0.009 Å (0.5%), and passes the marks that were set beforehand."], "members": [{"member": "ZrCl4", "PBE0-D3(BJ)": 2.316}, {"member": "ZrCl3", "PBE0-D3(BJ)": 2.327}, {"member": "ZrCl2", "PBE0-D3(BJ)": 2.345}, {"member": "ZrCl", "PBE0-D3(BJ)": 2.345}]}]}